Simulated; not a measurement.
{"defect": "interstitial O", "place": "0.5 Å into the amorphous In₃GaZn₂O₈ from interface 2, amorphous In₃GaZn₂O₈ over amorphous HfO₂", "stack": "amorphous HfO₂ on amorphous In₃GaZn₂O₈", "series": ["interstitial O in a stack of amorphous HfO₂ on amorphous In₃GaZn₂O₈, by its depth at interface 2, amorphous In₃GaZn₂O₈ over amorphous HfO₂"], "model": "The clean cell has 260 atoms and is 11.0 × 11.0 Å in the plane. It repeats 14 Å of amorphous In₃GaZn₂O₈ and 12 Å of amorphous HfO₂, with no vacuum. The periodic stack has 14 Å of amorphous In₃GaZn₂O₈ and 12 Å of amorphous HfO₂, with two abrupt interfaces and no hydrogen. Both glasses were melted and quenched together, with walls to keep their cations from mixing, on the learned potential NEP89, and then annealed on the learned potential PET-MAD, while a restraint kept the layers from polarising along the normal. This one was chosen from 8 that r²SCAN relaxed, by their energies, gaps, built-in fields and odd coordinations. It was quenched as InGaZnO₄, and In then replaced half of the Ga, evenly in depth and on the sites with more neighbours. r²SCAN aged it by keeping whichever of 812 local disturbances lowered it, and relaxed its atoms and its period at a fixed area. The glass rearranged on that replacement, with atoms moving by up to 2.3 Å, so a site may have other neighbours than in the InGaZnO₄ stack. The disorder of so small a cell leaves a built-in field of about 0.4 V/nm in the amorphous In₃GaZn₂O₈, in r²SCAN. It is one model of many possible local structures.", "method": "Plane-wave PAW DFT in our DFT code, with waves that fade out about a cutoff of 510 eV and end at 561, the one k-point (¼, ¼, ¼) and 0.01 eV of Gaussian smearing. The meta-GGA r²SCAN and the screened hybrid HSE06 each relaxed all the atoms, at a fixed lattice. The learned potential PET-MAD, which knows no charge, relaxed 76 starts near this site and proposed 32 forms. Rough neutral single points, and then the relaxed states' orbitals, suggested which charges could be stable with the Fermi level between about -0.2 and 3.9 eV on HSE06's scale below. No charge past ±4 was tried, nor past ±2 in a cell that differs from the clean one only by an O atom or an added H. r²SCAN relaxed the likeliest forms, and some that were built by rule, with the charge 0, −1 or −2. In each charge that it held, it also relaxed any new form among the lowest two that another learned potential found from those forms and 32 or more distortions. That search had two rounds, whose starts and forms are counted together, repeats included. The second had more and other distortions, and handed up to twice as many forms to r²SCAN. HSE06 relaxed the lowest of them and further starts, with the charge +1, 0, −1 or −2. Each charge's lowest state was then solved again, in every functional, with a free spin and a search for lower electronic states. A charge counts only if it stays at the defect. Its periodic images are removed by this study's own solution of Komsa and Pasquarello's model, with a Gaussian charge and a fitted dipole between layers of calculated permittivity, lined up at the far atoms. As a check, HSE06 relaxed each state again in a cell of twice the area, without that search. A layer's band edges are calculated apart, in the same functional on a k-mesh, and lined up by the potential at its inner atoms. They are the bulk material's, and lack a thin layer's confinement, though a monolayer's are those of the lone sheet. A crystal's have r²SCAN's shift from spin–orbit coupling, which nothing else has, and a glass's lie in the tails of its bands. No energy has vibrations or temperature.", "known_errors": "Against 10 measured levels of dangling bonds at Si and SiC under SiO₂, HSE06 was 0.58 eV off on average (28% of the gap). That failed our check, as it did no better between like cases than predicting no change. On Si its +1/0 levels were on average 0.31 eV too low (28%), and its 0/−1 levels 0.13 eV too high (12%). On SiC those of a C adatom over a second-layer C, which may not be the measured centre, were 2.01 eV too high (62%). Against 46 measured levels of main-group defects in bulk crystals, placed in the middle of such stacks' channels, HSE06 gave a value for 43, and was 0.13 eV off on average (7% of the gap). That missed our marks, but beat predicting no change between like cases. Against 24 measured levels of transition metals placed likewise, HSE06 was 0.18 eV off on average (13% of the gap). That passed our check. Against 9 measured levels in insulators, which are less surely assigned, HSE06 gave a value for 7, and was 0.54 eV off on average (8% of the insulator's calculated gap), mostly too low. That missed our marks, but beat predicting no change between like cases. Against 36 measured valence offsets at insulators, HSE06 was 0.73 eV off on average (36% of their size), mostly too low. That missed our marks, but beat predicting no change between like cases. HSE06's isotropic hyperfine couplings were a median of 22% from 9 measured ones. That missed our marks, but beat predicting no change between like cases. A 4×4 k-mesh moved r²SCAN's formation energies of seven defects by up to 0.03 eV (about 1%) in a stack on Si that is 12 Å wide, and a Si vacancy's by 0.18 eV (about 5%) in one of 11 Å. The search for forms had one round unless the method says two, and it can miss a lower one, above all in a glass. After one round, a harder search put some charge over 0.1 eV lower in r²SCAN in 18 of 70 random defects, by 0.55 eV on average (19% of those formation energies) and up to 1.3. After two, a third round did so in 8 of 50 others, by 0.47 eV on average (23% of those formation energies) and up to 1.0. A state with fewer than two unpaired electrons had our DFT code's light search for lower electronic states, and its standard one lowered none of 180 such states. In 139 defects, VASP's r²SCAN levels on the same structures differed by 0.02 eV on average (0.8% of the first layer's HSE06 gap).", "notes": ["In charge 0 the atoms ended in different forms in HSE06 and r²SCAN, so part of their difference is one of structure.", "In HSE06's charge 0 the added atom has displaced one of the stack's own, which leaves O99 as the interstitial. ", "The defect may have further levels in its own layer's wider gap, since a charge whose orbital lies in the bands of amorphous In₃GaZn₂O₈ can't be kept on it here.", "In charge −1 it lies 1.2 Å into the amorphous HfO₂ from interface 2, amorphous In₃GaZn₂O₈ over amorphous HfO₂.", "In charge −2 it lies 1.4 Å into the amorphous HfO₂ from interface 2, amorphous In₃GaZn₂O₈ over amorphous HfO₂."], "conventions": "Edges, levels and orbitals count from each functional's own valence edge of amorphous In₃GaZn₂O₈, where that layer comes nearest to the defect. A formation energy has the Fermi level there, and exchanges atoms with O₂ molecules. Atoms keep their numbers in the clean stack. The near atoms' places count from the defect's centre, with z across the layers. Each is at its periodic image nearest that, so a bond may cross the cell's edge. An IAO charge is an atom's charge in our DFT code's intrinsic atomic orbitals. A distortion includes any shift of whole layers against each other, which so small a cell can exaggerate.", "band_edges_eV": {"HSE06": {"amorphous In₃GaZn₂O₈": {"valence": 0.0, "conduction": 2.26}, "amorphous HfO₂": {"valence": 0.04, "conduction": 5.6}}, "HISS": {"amorphous In₃GaZn₂O₈": {"valence": 0.0, "conduction": 3.19}, "amorphous HfO₂": {"valence": 0.04, "conduction": 6.4}}, "TASK": {"amorphous In₃GaZn₂O₈": {"valence": 0.0, "conduction": 2.07}, "amorphous HfO₂": {"valence": -0.14, "conduction": 5.18}}, "r²SCAN": {"amorphous In₃GaZn₂O₈": {"valence": 0.0, "conduction": 1.18}, "amorphous HfO₂": {"valence": -0.06, "conduction": 4.38}}}, "lowest held charges as the Fermi level rises through the gap of amorphous In₃GaZn₂O₈": {"HSE06": ["0", "−2"], "HISS": ["0", "−2"], "TASK": ["0", "−2"], "r²SCAN": ["0", "−2"]}, "charge_transition_levels": [{"charges": "0/−1", "eV": {"HSE06": 2.25, "HISS": 2.85, "TASK": 1.06, "r²SCAN": 1.05}, "against amorphous In₃GaZn₂O₈": {"in the gap": ["HSE06", "HISS", "TASK", "r²SCAN"]}, "in_HSE06": {"both_charges_can_be_the_lowest": false, "mass_weighted_distortion_angstrom_root_u": 13.3, "note": "The two charges differ in their bonds, so the distortion and any relaxation energy include that rebonding, which may have a barrier.", "from the edges of amorphous In₃GaZn₂O₈, eV": {"over_valence": 2.25, "under_conduction": 0.01}, "from the edges of amorphous HfO₂, eV": {"over_valence": 2.21, "under_conduction": 3.35}, "eV in a cell of twice the area": 2.24}}, {"charges": "0/−2", "eV": {"HSE06": 1.92, "HISS": 2.43, "TASK": 0.95, "r²SCAN": 0.97}, "against amorphous In₃GaZn₂O₈": {"in the gap": ["HSE06", "HISS", "TASK", "r²SCAN"]}, "in_HSE06": {"both_charges_can_be_the_lowest": true, "mass_weighted_distortion_angstrom_root_u": 13.9, "note": "The two charges differ in their bonds, so the distortion and any relaxation energy include that rebonding, which may have a barrier.", "from the edges of amorphous In₃GaZn₂O₈, eV": {"over_valence": 1.92, "under_conduction": 0.34}, "from the edges of amorphous HfO₂, eV": {"over_valence": 1.88, "under_conduction": 3.67}, "eV in a cell of twice the area": 1.95}}, {"charges": "−1/−2", "eV": {"HSE06": 1.6, "HISS": 2.01, "TASK": 0.83, "r²SCAN": 0.89}, "against amorphous In₃GaZn₂O₈": {"in the gap": ["HSE06", "HISS", "TASK", "r²SCAN"]}, "in_HSE06": {"both_charges_can_be_the_lowest": false, "mass_weighted_distortion_angstrom_root_u": 5.2, "from the edges of amorphous In₃GaZn₂O₈, eV": {"over_valence": 1.6, "under_conduction": 0.67}, "from the edges of amorphous HfO₂, eV": {"over_valence": 1.55, "under_conduction": 4.0}, "at the fixed atoms of charge −1": {"vertical_level_eV": 3.16, "relaxation_energy_eV": 1.56}, "at the fixed atoms of charge −2": {"vertical_level_eV": 0.48, "relaxation_energy_eV": 1.12}, "eV in a cell of twice the area": 1.65}}], "U = E(q+1) + E(q−1) − 2E(q), in eV, by q": {"−1": {"HSE06": -0.66, "HISS": -0.84, "TASK": -0.23, "r²SCAN": -0.16}}, "charge_states": [{"charge": "0", "formation_energy_eV": {"HSE06": 0.87, "HISS": 0.81, "r²SCAN": 0.71}, "in_HSE06": {"net_spin_moment_mu_B": 0, "atoms": [{"atom": "O261", "bonds_angstrom": {"Zn46": 1.975, "Hf148": 2.051, "Hf149": 2.26, "Hf162": 2.476}, "bond_angles_degrees": [93.2, 94.8, 109.4, 111.2, 113.6, 127.1], "iao_charge": -0.93}, {"atom": "Zn46", "bonds_angstrom": {"O96": 1.962, "O261": 1.975, "O238": 1.984, "O81": 2.041}, "bond_angles_degrees": [85.9, 93.0, 111.8, 119.3, 124.1, 124.9], "iao_charge": 1.48, "iao_charge_in_the_clean_stack": 1.48}, {"atom": "O99", "bonds_angstrom": {"O98": 1.441, "Hf148": 2.082, "Zn49": 2.115, "Zn53": 2.221}, "bond_angles_degrees": [79.2, 88.0, 103.8, 104.4, 117.1, 157.1], "iao_charge": -0.58, "iao_charge_in_the_clean_stack": -1.1}, {"atom": "O86", "bonds_angstrom": {"Hf157": 1.939, "Hf169": 1.998}, "bond_angles_degrees": [133.4], "iao_charge": -0.75, "iao_charge_in_the_clean_stack": -0.78}, {"atom": "Hf148", "bonds_angstrom": {"O216": 1.952, "O74": 1.988, "O261": 2.051, "O99": 2.082, "O108": 2.241, "O94": 2.819}, "iao_charge": 1.57, "iao_charge_in_the_clean_stack": 1.54}], "new_bonds_angstrom": {"Zn46–O261": 1.98, "Zn49–O99": 2.12, "Zn53–O67": 2.08, "O98–O99": 1.44, "Hf148–O261": 2.05, "Hf149–O261": 2.26, "Hf162–O261": 2.48}, "broken_bonds_angstrom": {"Zn46–O99": 2.72, "O86–Hf148": 3.02}, "largest_move_of_a_host_atom_angstrom": {"within 5 Å": 1.41, "beyond": 0.23}, "included_correction_for_periodic_images_eV": 0.0, "near_atoms_angstrom": {"O261": [0.0, 0.0, 0.0], "Zn46": [-0.03, -0.49, 1.91], "Hf148": [-1.26, 1.57, -0.38], "Hf149": [-0.99, -1.93, -0.64], "Hf162": [2.15, -0.49, -1.12], "O99": [-0.18, 2.15, 1.3], "O108": [-2.1, -0.24, -1.4], "O256": [0.98, -2.21, -1.08], "O238": [-0.01, -2.37, 1.28], "O247": [0.91, 0.13, -2.67], "O204": [2.73, 1.3, -0.27], "O125": [2.69, -1.3, 0.79], "O216": [-1.14, 1.88, -2.3], "O74": [-3.05, 1.23, 0.42], "Zn53": [1.79, 2.8, 0.5], "O207": [-2.76, -1.94, 0.58], "O96": [1.3, 0.08, 3.24], "O81": [-1.59, -0.12, 3.17], "O98": [-1.03, 3.3, 1.12], "O94": [0.6, 3.63, -0.86], "Zn49": [0.75, 1.93, 3.19], "O86": [-2.45, 4.33, -0.76], "Hf169": [-0.69, 5.19, -0.39], "Hf157": [-3.87, 4.68, -2.03]}}, "change of HSE06's formation energy in a cell of twice the area, eV": 0.04, "higher_forms_without_the_electronic_search": {"r²SCAN": [{"eV_higher": 0.05, "net_spin_moment_mu_B": 0, "new_bonds_angstrom": {"Zn53–O67": 2.09, "O99–O261": 1.49, "Hf148–O261": 2.24, "Hf149–O261": 2.76, "Hf162–O261": 2.33}}, {"eV_higher": 0.16, "net_spin_moment_mu_B": 0, "new_bonds_angstrom": {"Zn46–O125": 2.05, "Zn49–O99": 2.05, "O108–O261": 1.49, "Hf148–O261": 2.2, "Hf149–O261": 2.11}, "broken_bonds_angstrom": {"Zn46–O81": 3.09}}, {"eV_higher": 0.46, "net_spin_moment_mu_B": 0, "new_bonds_angstrom": {"Zn49–O99": 2.12, "Hf149–O261": 2.1, "Hf162–O261": 2.13, "O256–O261": 1.51}}, {"eV_higher": 0.51, "net_spin_moment_mu_B": 0, "new_bonds_angstrom": {"Zn49–O99": 2.07, "Hf148–O261": 2.52, "Hf162–O261": 2.07, "O247–O261": 1.51}}, {"eV_higher": 0.58, "net_spin_moment_mu_B": 0, "new_bonds_angstrom": {"Hf156–O261": 2.35, "Hf162–O261": 2.12, "Hf166–O261": 2.32, "O247–O261": 1.5}}]}}, {"charge": "−1", "formation_energy_eV": {"HSE06": 3.12, "HISS": 3.66, "r²SCAN": 1.76}, "in_HSE06": {"net_spin_moment_mu_B": 1, "atoms": [{"atom": "O261", "bonds_angstrom": {"Zn46": 2.128, "Hf148": 2.307, "Hf149": 2.316, "Hf162": 2.335}, "bond_angles_degrees": [88.2, 91.2, 100.3, 109.7, 119.8, 134.7], "iao_charge": -0.73}, {"atom": "O99", "bonds_angstrom": {"Zn49": 1.996, "Zn46": 2.009, "Hf148": 2.047, "Zn53": 2.209}, "bond_angles_degrees": [90.0, 91.5, 92.0, 112.2, 126.8, 137.8], "iao_charge": -0.93, "iao_charge_in_the_clean_stack": -1.1}, {"atom": "Zn46", "bonds_angstrom": {"O96": 1.986, "O238": 1.988, "O99": 2.009, "O125": 2.077, "O261": 2.128}, "iao_charge": 1.5, "iao_charge_in_the_clean_stack": 1.48}, {"atom": "O81", "bonds_angstrom": {"Zn43": 1.886, "Zn54": 1.937, "In27": 2.063}, "bond_angles_degrees": [96.1, 113.4, 115.2], "iao_charge": -1.18, "iao_charge_in_the_clean_stack": -1.22}], "new_bonds_angstrom": {"Zn46–O125": 2.08, "Zn46–O261": 2.13, "Zn49–O99": 2.0, "Hf148–O261": 2.31, "Hf149–O261": 2.32, "Hf162–O261": 2.33}, "broken_bonds_angstrom": {"Zn46–O81": 3.11}, "largest_move_of_a_host_atom_angstrom": {"within 5 Å": 1.06, "beyond": 0.15}, "hirshfeld_spins": {"O261": 0.47, "O99": 0.38}, "hyperfine_couplings_MHz": [{"atom": "O261", "isotope": "O-17", "isotropic": -69.2, "principal_values": [-237.1, 14.3, 15.2]}, {"atom": "O99", "isotope": "O-17", "isotropic": -66.3, "principal_values": [-206.2, 3.2, 4.1]}, {"atom": "O98", "isotope": "O-17", "isotropic": -8.2, "principal_values": [-17.1, -3.7, -3.6]}, {"atom": "O247", "isotope": "O-17", "isotropic": -6.9, "principal_values": [-16.6, -2.1, -2.0]}], "localised_orbitals": [{"eV": 2.88, "spin": "down", "filling": 0.0, "share_on_the_near_atoms": 0.87, "largest_shares": {"O261": 0.41, "O99": 0.33}}], "included_correction_for_periodic_images_eV": 0.04, "near_atoms_angstrom": {"O261": [0.08, 0.06, -0.4], "Zn46": [0.81, -0.52, 1.52], "O99": [0.16, 1.36, 1.24], "Hf149": [-1.01, -1.97, -0.65], "Hf148": [-1.14, 2.01, -0.2], "Hf162": [2.17, -0.48, -1.28], "O238": [0.05, -2.33, 1.22], "O256": [0.99, -2.22, -1.11], "O108": [-2.2, -0.45, -1.49], "O125": [2.64, -1.16, 0.75], "O247": [0.96, 0.08, -2.83], "O204": [2.75, 1.31, -0.42], "O216": [-1.17, 1.81, -2.22], "Zn53": [1.76, 2.7, 0.51], "O74": [-2.97, 1.32, 0.36], "O207": [-2.75, -1.9, 0.63], "O96": [1.31, -0.05, 3.38], "Zn49": [0.6, 1.79, 3.14], "O81": [-1.66, -0.01, 3.33], "In27": [-3.2, -1.22, 2.67], "Zn54": [-0.94, -1.28, 4.61], "Zn43": [-2.18, 1.62, 4.11]}}, "change of HSE06's formation energy in a cell of twice the area, eV": 0.03, "higher_forms_without_the_electronic_search": {"r²SCAN": [{"eV_higher": 0.04, "net_spin_moment_mu_B": 1, "new_bonds_angstrom": {"Zn46–O261": 2.14, "Zn49–O99": 2.01, "Hf148–O261": 2.35, "Hf149–O261": 2.29, "Hf162–O261": 2.31}}]}}, {"charge": "−2", "formation_energy_eV": {"HSE06": 4.72, "HISS": 5.66, "r²SCAN": 2.64}, "in_HSE06": {"net_spin_moment_mu_B": 0, "atoms": [{"atom": "O261", "bonds_angstrom": {"Hf149": 2.113, "Hf162": 2.19, "Zn46": 2.203, "Hf148": 2.269}, "bond_angles_degrees": [88.5, 93.1, 98.1, 106.1, 120.1, 132.6], "iao_charge": -0.88}, {"atom": "Zn46", "bonds_angstrom": {"O99": 1.938, "O238": 2.005, "O96": 2.049, "O125": 2.081, "O261": 2.203}, "iao_charge": 1.49, "iao_charge_in_the_clean_stack": 1.48}, {"atom": "O81", "bonds_angstrom": {"Zn43": 1.881, "Zn54": 1.929, "In27": 2.06}, "bond_angles_degrees": [97.2, 113.0, 117.1], "iao_charge": -1.18, "iao_charge_in_the_clean_stack": -1.22}, {"atom": "O86", "bonds_angstrom": {"Hf157": 1.899, "Hf169": 2.0}, "bond_angles_degrees": [144.2], "iao_charge": -0.73, "iao_charge_in_the_clean_stack": -0.78}, {"atom": "Hf148", "bonds_angstrom": {"O99": 2.003, "O216": 2.05, "O74": 2.052, "O98": 2.067, "O261": 2.269, "O94": 2.409}, "iao_charge": 1.59, "iao_charge_in_the_clean_stack": 1.54}, {"atom": "O129", "bonds_angstrom": {"Hf143": 2.126, "Hf171": 2.197, "Hf179": 2.252}, "bond_angles_degrees": [101.9, 103.2, 109.3], "iao_charge": -0.84, "iao_charge_in_the_clean_stack": -0.86}, {"atom": "Hf159", "bonds_angstrom": {"O131": 2.011, "O198": 2.092, "O199": 2.124, "O64": 2.133, "O140": 2.161, "O217": 2.231}, "iao_charge": 1.56, "iao_charge_in_the_clean_stack": 1.59}], "new_bonds_angstrom": {"Zn46–O125": 2.08, "Zn46–O261": 2.2, "Zn49–O99": 1.91, "Hf148–O261": 2.27, "Hf149–O261": 2.11, "Hf162–O261": 2.19}, "broken_bonds_angstrom": {"Zn46–O81": 3.13, "O86–Hf148": 3.03, "O129–Hf159": 2.84}, "largest_move_of_a_host_atom_angstrom": {"within 5 Å": 1.05, "beyond": 0.31}, "localised_orbitals": [{"eV": 0.78, "spin": "both", "filling": 1.0, "share_on_the_near_atoms": 0.68, "largest_shares": {"O99": 0.25, "O261": 0.25, "O98": 0.1, "Zn46": 0.06}}], "included_correction_for_periodic_images_eV": 0.19, "near_atoms_angstrom": {"O261": [0.06, -0.09, -0.55], "Zn46": [0.8, -0.48, 1.49], "O99": [0.22, 1.36, 1.35], "Hf148": [-1.05, 1.84, -0.12], "Hf149": [-0.99, -1.92, -0.65], "Hf162": [2.08, -0.51, -1.3], "O238": [0.08, -2.34, 1.23], "O108": [-2.26, -0.46, -1.5], "O256": [1.02, -2.33, -1.16], "O125": [2.62, -1.18, 0.75], "O204": [2.71, 1.27, -0.42], "O216": [-1.16, 1.81, -2.17], "O247": [0.98, 0.05, -2.95], "Zn53": [1.74, 2.64, 0.57], "O74": [-2.95, 1.27, 0.39], "O207": [-2.74, -1.93, 0.62], "O94": [0.56, 3.49, -0.83], "O96": [1.29, -0.08, 3.43], "O81": [-1.69, -0.03, 3.33], "O98": [-1.07, 3.55, 1.04], "In27": [-3.21, -1.24, 2.64], "Zn54": [-0.93, -1.29, 4.58], "Zn43": [-2.18, 1.6, 4.12], "O86": [-2.46, 4.4, -0.91], "Hf169": [-0.72, 5.14, -0.27], "O199": [-0.15, -4.13, -4.91], "Hf157": [-3.94, 4.7, -2.07], "O217": [-2.5, -3.4, -5.1], "O131": [-1.54, 4.35, -5.16], "O64": [-0.73, -3.29, -7.32], "Hf159": [-1.5, -5.0, -6.3], "O140": [-3.61, -5.41, -6.1], "O198": [0.09, 5.21, -7.41], "Hf179": [-4.59, 4.23, -8.29], "Hf171": [-3.88, -3.48, -9.19], "O129": [-2.88, -5.38, -8.76], "Hf143": [-2.13, 4.79, -10.57]}}, "change of HSE06's formation energy in a cell of twice the area, eV": 0.08, "higher_forms_without_the_electronic_search": {"HSE06": [{"eV_higher": 0.13, "net_spin_moment_mu_B": 0, "new_bonds_angstrom": {"Zn49–O99": 1.94, "Hf148–O261": 2.33, "Hf149–O261": 2.12, "Hf162–O261": 2.15}, "broken_bonds_angstrom": {"O129–Hf159": 2.84}}], "r²SCAN": [{"eV_higher": 0.12, "net_spin_moment_mu_B": 0, "new_bonds_angstrom": {"In5–O260": 2.45, "Zn46–O261": 2.27, "Zn49–O99": 1.93, "Hf144–O195": 2.52, "Hf148–O261": 2.28, "Hf149–O261": 2.14, "Hf162–O261": 2.17}, "broken_bonds_angstrom": {"In5–O195": 3.28, "O86–Hf148": 2.86}}, {"eV_higher": 0.48, "net_spin_moment_mu_B": 0, "new_bonds_angstrom": {"Zn49–O99": 1.96, "Zn53–O261": 2.27, "Hf148–O261": 2.07, "Hf162–O261": 1.99}, "broken_bonds_angstrom": {"Zn53–O99": 3.36, "Hf158–O219": 3.17}}]}}], "to_add_to_HSE06's_formation_energies_eV": {"with O from amorphous HfO₂ that is in equilibrium with the element Hf": 5.2}, "charges_tried_and_not_held": {"HSE06": {"+1": "the charge or a change of bonds went elsewhere in the stack"}}, "agreement_of_the_functionals": {"formation_energies_of_one_sign": "3 of 3"}, "run_times": ["r²SCAN relaxation in our DFT code, 23 runs (260 to 261 atoms): 135 to 1,475 s each on 16 vCPUs (AMD EPYC, Intel Xeon, Intel Xeon Platinum 8259CL).", "search of the defect's forms with the learned potential PET-MAD, 2 runs (261 atoms): 426 to 613 s each on 16 vCPUs (AMD EPYC).", "r²SCAN single point with a search for lower states in our DFT code, 4 runs (260 to 261 atoms): 194 to 386 s each on 32 vCPUs (AMD EPYC).", "r²SCAN rough single points on the proposed forms in our DFT code, 5 runs (261 atoms): 150 to 360 s each on 16 vCPUs (AMD EPYC).", "relaxations with a learned potential, and not DFT, 6 runs (261 atoms): 8 to 17 s each on one shared H100.", "HSE06 relaxation in our DFT code (260 atoms): 35 s on one H200.", "HSE06 single point with a search for lower states in our DFT code, 6 runs (260 to 261 atoms): 1,199 to 4,359 s each on 32 vCPUs (AMD EPYC, Intel Xeon).", "HSE06 relaxation in our DFT code, 8 runs (261 atoms): 523 to 2,765 s each on 32 vCPUs (AMD EPYC, Intel Xeon).", "HISS single point with a search for lower states in our DFT code, 4 runs (260 to 261 atoms): 1,411 to 3,131 s each on 32 vCPUs (AMD EPYC, Intel Xeon).", "TASK single point with a search for lower states in our DFT code, 4 runs (260 to 261 atoms): 177 to 539 s each on 32 vCPUs (AMD EPYC, Intel Xeon).", "HSE06 relaxation in our DFT code, 4 runs (520 to 521 atoms): 41 to 137 s each on one H100."]}